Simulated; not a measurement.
{"formula": "Ba3CaRu2O9", "space_group": "P-3m1", "property": "lattice thermal conductivity", "of": {"temperature_K": 600}, "method": {"name": "the phonons' Boltzmann equation with three-phonon, four-phonon and isotope scattering but none by spins, and wave-like tunnelling between branches, on forces from r²SCAN", "program": "The DFT code, phono3py 4.13 and FourPhonon 1.3, with our own scripts for the force constants", "known_error": "In our test of r²SCAN near 300 K on 7 crystals with such strongly damped phonons, it was typically a factor of 1.4 from the measured value, and mostly too low. None of those was a metal or a magnet, or held hydrogen."}, "notes": ["The crystal is taken as perfectly ordered, and any mixing of its elements on one kind of site, as in a solid solution, would usually lower the conductivity, and greatly if their masses differ widely.", "The conductivity is a mean over directions, for the perfect lattice as it is at 0 K, whether or not that survives to this temperature.", "The force constants were fitted to the forces in 84 randomly displaced supercells, with Born charges found by perturbation theory with PBEsol+U, on the crystal as relaxed in that, with a U of 3.5 eV on Ru.", "The forces are those of the antiferromagnetic state that was calculated, at 0 K. Heat that the spins carry is left out, and so is their scattering of phonons. That scattering would lower the lattice's part, above all where the spins are disordered. In our test at 300 K, MnF₂, MnO and MnTe, and NiO and Fe₂O₃ with a U, came out at 0.7 to 1.4 times their measured conductivities, but Cr₂O₃ at 3.4 times.", "The strongest bonds set the cubic forces' share, which says little of a loosely held atom.", "The carriers' medians are weighted by the heat that each mode carries, and that of the free path needn't be the product of the other two. These medians follow whichever modes still carry the heat, so more scattering can raise them.", "Branches are counted from the lowest at each wavevector.", "The phonons' mesh has 567 wavevectors, and a listed mode's share of the heat is that of all its equivalent wavevectors together. The modes nearest Γ also stand for the longer waves that the mesh misses, so their shares, and those of the lowest frequencies, depend on the mesh.", "Tunnelling between branches is in the conductivity, and is left out of the shares of the heat and of the medians.", "The grains' walls are taken to scatter every phonon. The values by axis within one grain have the bulk crystal's tunnelling.", "An element's sites are numbered in the order in which the structure lists them.", "The heat capacity and the diffusivity too are the vibrations' alone.", "Wavevectors q are in the reciprocal axes of the conventional cell.", "The remaining notes are on the crystal's structure and ground state.", "r²SCAN can choose the wrong magnetic order, or give one to a crystal that really has none."], "caution": "Some of these results are doubtful; see the notes after them.", "values": {"conductivity_W_per_m_K": 2.2, "conductivity_by_axis_W_per_m_K": {"a": 2.3, "b": 2.3, "c": 2.0}, "isotopically_pure_conductivity_W_per_m_K": 2.2, "conductivity_in_100_nm_grains_W_per_m_K": 1.9, "conductivity_by_axis_within_one_100_nm_grain_W_per_m_K": {"a": 1.9, "b": 1.9, "c": 1.7}, "frequency_below_which_heat_is_carried_in_100_nm_grains_cm-1": {"50%": 73, "90%": 303}, "percent_of_heat_by_the_lowest_three_branches_in_100_nm_grains": 59, "lattice_thermal_diffusivity_mm2_per_s": 0.78, "isochoric_heat_capacity_MJ_per_m3_K": 2.79, "heat_carriers": {"median_free_path_nm": 13, "median_speed_km_per_s": 2.8, "median_lifetime_ps": 4.2, "percent_of_heat_capacity_that_carries_half_the_heat": 0.64}, "frequency_below_which_heat_is_carried_cm-1": {"50%": 59, "90%": 274}, "percent_of_heat_by_frequency_cm-1": {"0 to 50": 40, "50 to 100": 30, "100 to 150": 9, "150 to 200": 7, "200 to 250": 3, "250 to 300": 3, "300 to 350": 3, "350 to 400": 2, "over 400": 3}, "percent_of_heat_by_branch": {"1": 20, "2": 21, "3": 26, "4": 1, "5": 1, "6": 0, "7 to 45": 30}, "modes_that_carry_the_most_heat": [{"branch": 3, "at": "q = (1/9, 0, 0)", "equivalent_wavevectors": 6, "frequency_cm-1": 44, "speed_km_per_s": 5.7, "lifetime_ps": 13, "percent_of_heat": 9.8}, {"branch": 2, "at": "q = (1/9, 0, 0)", "equivalent_wavevectors": 6, "frequency_cm-1": 26, "speed_km_per_s": 3.4, "lifetime_ps": 15, "percent_of_heat": 4.0}, {"branch": 1, "at": "q = (1/9, 0, 0)", "equivalent_wavevectors": 6, "frequency_cm-1": 26, "speed_km_per_s": 3.4, "lifetime_ps": 13, "percent_of_heat": 3.4}, {"branch": 3, "at": "q = (0, 1/9, 1/7)", "equivalent_wavevectors": 6, "frequency_cm-1": 58, "speed_km_per_s": 5.1, "lifetime_ps": 6.8, "percent_of_heat": 3.4}, {"branch": 3, "at": "q = (1/9, 0, 1/7)", "equivalent_wavevectors": 6, "frequency_cm-1": 57, "speed_km_per_s": 5.1, "lifetime_ps": 6.8, "percent_of_heat": 3.4}, {"branch": 3, "at": "q = (0, 0, 1/7)", "equivalent_wavevectors": 2, "frequency_cm-1": 38, "speed_km_per_s": 5.4, "lifetime_ps": 15, "percent_of_heat": 3.2}, {"branch": 2, "at": "q = (1/9, 0, 1/7)", "equivalent_wavevectors": 6, "frequency_cm-1": 36, "speed_km_per_s": 3.3, "lifetime_ps": 11, "percent_of_heat": 2.1}, {"branch": 1, "at": "q = (1/9, 0, 1/7)", "equivalent_wavevectors": 6, "frequency_cm-1": 32, "speed_km_per_s": 3.1, "lifetime_ps": 11, "percent_of_heat": 2.1}], "heat_capacity_weighted_anharmonic_linewidth_percent_of_frequency": 4.5, "cubic_forces_at_classical_thermal_displacements_percent_of_harmonic": 21, "four_phonon_percent_of_heat_carrying_phonons_scattering": 14, "tunnelling_percent_of_conductivity": 22}, "structure": {"cell": {"a": 5.814, "c": 7.162}, "sites": [["Ba", "1a", 0, 0, 0], ["Ba", "2d", "1/3", "2/3", 0.3287], ["Ca", "1b", 0, 0, 0.5], ["Ru", "2d", "1/3", "2/3", 0.838], ["O", "3e", 0.5, 0, 0], ["O", "6i", 0.1794, 0.8206, 0.687]], "relaxed_in": "r²SCAN", "starting_structure": "a calculated one from the Materials Project"}, "ground_state": {"method": "r²SCAN", "program": "dft", "energy_above_hull_meV_per_atom": 0, "magnetic_order": "antiferromagnetic"}, "notes_on_the_results": {"notes": ["The conductivity would be 15% higher without four-phonon scattering, and unchanged in the relaxation-time approximation.", "Our own correction for the longest sound waves, which phono3py's mesh samples poorly, gives 12% of the conductivity.", "Tunnelling isn't calculated again for the mean values without four-phonon scattering, with one isotope of each element and in grains, but is held at 0.47 W/(m K).", "By the fitted force constants, the lowest optical mode at Γ is 94 cm⁻¹, moving the atoms mostly along c, with 97% of its kinetic energy on Ba (97% on Ba2); and the lowest mode of the waves that double the cell, at A, is 69 cm⁻¹, moving the atoms mostly perpendicular to c, with 69% of its kinetic energy on Ba (46% on Ba1 and 22% on Ba2), 18% on Ru and 13% on O (11% on O2).", "At 600 K its phonons are strongly damped. Heat then also shifts their frequencies, which is left out, and can change the value by a third or more.", "A separate calculation of its harmonic spectrum, by frozen waves, found no imaginary mode at its own wavevectors.", "The remaining notes are on the crystal's structure and ground state.", "Without a U, the gap in r²SCAN of a compound with moments on an open d shell can be several times too narrow.", "The ground state leaves out spin–orbit coupling, which is strong on Ru, and can change or remove the moments, and with them the order and any gap."]}, "run_times": {"this_property": ["Drawing of randomly displaced supercells: 1 s on 4 vCPUs (Intel Xeon).", "r²SCAN single point, 88 runs (spin-polarised): from 13 s (45 atoms, 2×2×2 k-mesh) to 76 s (75 atoms, 18 k-points) on 16 vCPUs (AMD EPYC), summing to 43 min.", "PBEsol+U single point, 2 runs (15 atoms, spin-polarised): 15 s (4×4×4 k-mesh) and 30 s (243 k-points) on 4 vCPUs (AMD EPYC).", "PBEsol+U relaxation (15 atoms, 4×4×4 k-mesh, spin-polarised, 6 steps): 27 s on 4 vCPUs (AMD EPYC).", "PBEsol+U single point with band energies (15 atoms, 243 k-points, bands at 40 k-points, spin-polarised): 14 s on 16 vCPUs (AMD EPYC).", "PBEsol+U single point with band energies (15 atoms, 243 k-points, bands at 13 k-points, spin-polarised): 33 s on 4 vCPUs (AMD EPYC).", "PBEsol+U DFPT permittivity and Born charges with their ground state (15 atoms, 144 k-points, 144-point k-mesh for the field's response in a reduced basis, spin-polarised): 2.7 min on 16 vCPUs (AMD EPYC).", "phono3py and FourPhonon, phonon Boltzmann transport with three-phonon scattering and randomly sampled four-phonon processes, after a fit of force constants to given forces (15 atoms, 567 three-phonon q-points): 4.9 min on 16 vCPUs (AMD EPYC).", "Together these used 14 vCPU-hours."]}}